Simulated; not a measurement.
{"material": "La₀.₅Bi₀.₅ScO₃/SrHfO₃ on KTa₀.₂₅Sb₀.₇₅O₃(001)", "family": "junctions of perovskite oxides", "design": {"substrate": "KTa0.25Sb0.75O3", "face": "001", "first": "La0.5Bi0.5ScO3", "second": "SrHfO3"}, "junction": "La₀.₅Bi₀.₅ScO₃/SrHfO₃ on KTa₀.₂₅Sb₀.₇₅O₃(001)", "structure": "perovskite", "substrate": "KTa₀.₂₅Sb₀.₇₅O₃", "face": "(001)", "method": {"program": "dft", "version": "0.2.0 for most permittivities and relaxations of superlattices", "settings": "PAW at 520 eV. Each layer is relaxed in r²SCAN as a strained bulk crystal. Its band edges are those of a dielectric-dependent hybrid, which is PBE0 with its share of exact exchange set once to the inverse of the layer's electronic permittivity in r²SCAN. r²SCAN adds the shifts from a finer k-mesh and from spin–orbit coupling. The potentials at the atoms of an r²SCAN superlattice line up the two layers, whose middles are held while the interfaces relax, and the barriers are the mean of its two interfaces'."}, "check_against_measurements": {"summary": "The barrier for holes was compared with five measured junctions (Schafranek et al., 2011; Treske et al., 2015; Baniecki et al., 2017; Kim et al., 2019; Hoffmann et al., 2026), which are too few for a verdict. Two of the five are photoemission values that their authors think 0.3 and 0.4 eV too small, and two more junctions were left out since laboratories disagree. Its mean error was 0.58 eV in a value, more than the measured values' mean size of 0.34 eV, and 0.43 eV in a change between two junctions, which beats predicting no change (0.73 eV) only through one of the five. Two barriers calculated as 1.1 eV were measured as 0.16 and 0.30 eV, and one calculated as −0.54 eV as 0.15 eV. HSE06, which hadn't been chosen beforehand, did better on the same five, with 0.37 eV in a value and 0.16 eV in a change. The barrier for electrons did worse than predicting no change, with a mean error of 1.2 eV on six junctions, whose values were derived from valence offsets and gaps, or from tunnelling fits that their authors call underestimates (Kim et al., 2017 and 2019; Cho et al., 2021). Alloys and the gaps are unchecked.", "properties": {"barrier for holes": {"bar": "missed, with too few cases, an error in a change of 0.43 eV, against a bar of 0.35 and 0.73 for predicting no change, and an error in a value of 0.58 eV, against a bar of 0.17", "least_change_taken_as_resolved": "0.75 eV"}}, "failed": {"barrier for electrons": "an error in a change of 0.83 eV, against a bar of 0.13 and 0.27 for predicting no change"}}, "warnings": "An alloy is one small ordered cell, the interfaces are undoped, and the atoms don't vibrate. Whether a layer could be grown, or would relax its strain, separate or take another structure, is untested. Each bulk layer keeps a centre of inversion, so a ferroelectric is calculated unpolarised. The superlattice's free planes can polarise. In five junctions with a titanate, barring their moves in the plane changed the r²SCAN line-up by up to 0.05 eV. Relaxed in the DFT code's r²SCAN, eleven alloys' lattice constants lay from 0.1% below to 0.8% above the interpolated ones, so an alloy's strains can be out by that much. Two B cations in equal amounts are in rock-salt order, whose gap may be far from a random alloy's. The layers share an AO plane at one interface and a BO₂ plane at the other, and the barriers are the mean of the two. Those planes leave no charge even where the cations' valences differ, so any electron gas is left out.", "definitions": "The barrier for electrons is the second layer's conduction edge less the first's, and that for holes is the first's valence edge less the second's. Of the four methods, the last is the result, and the only one that the check against measurements speaks of. The substrate only sets the lattice in the plane. Strain is positive under tension, against a lattice that in an alloy is interpolated linearly between calculated ones.", "barriers_from_the_first_layer_into_the_second_eV": {"r²SCAN": {"electrons": 0.306, "holes": 0.857}, "HSE06": {"electrons": 0.363, "holes": 1.164}, "dielectric-dependent hybrid": {"electrons": 0.545, "holes": 1.418}, "that hybrid with spin–orbit coupling": {"electrons": 1.13, "holes": 1.364}}, "calculated_alignment": "straddling (type I)", "layers": [{"material": "La₀.₅Bi₀.₅ScO₃", "is_an_ordered_model_of_an_alloy": true, "strains_along_the_cell_vectors_in_the_plane_percent": [-1.73, -1.73], "principal_strains_in_the_plane_percent": [-1.73, -1.73], "strain_along_the_growth_percent": 1.74, "mean_bonds_A": {"Sc–O": 2.099}, "mean_B_O_B_angles_degrees": {"in the plane": 145.4, "across the plane": 148.5}, "electronic_permittivity_r2scan": 5.33, "share_of_exact_exchange": 0.187, "orbitals_of_the_edges_r2scan": {"valence": {"O 2p": 0.79, "La 5d": 0.007, "La 4f": 0.01, "Bi 6s": 0.173, "Bi 6p": 0.013}, "conduction": {"O 2s": 0.061, "O 2p": 0.145, "Sc 3d": 0.203, "La 5d": 0.021, "La 4f": 0.028, "Bi 6p": 0.527}}, "gap_eV": {"r²SCAN": 3.507, "HSE06": 4.225, "dielectric-dependent hybrid": 4.472, "that hybrid with spin–orbit coupling": 3.796}, "structure_before_relaxing_A": {"symbols": ["O", "O", "O", "O", "O", "O", "O", "O", "O", "O", "O", "O", "Sc", "Sc", "Sc", "Sc", "La", "Bi", "La", "Bi"], "cell": [[5.616, 0.0, 0.0], [0.0, 5.616, 0.0], [0.0, 0.0, 8.167184]], "positions": [[1.2636, 1.5444, -0.204185], [4.0716, 1.2636, 0.204185], [1.5444, 4.3524, -0.204185], [4.3524, 4.0716, 0.204185], [0.280792, 0.0, 2.041796], [2.527208, 2.808, 2.041796], [1.2636, 1.5444, 4.287777], [4.0716, 1.2636, 3.879406], [1.5444, 4.3524, 4.287777], [4.3524, 4.0716, 3.879406], [-0.280792, 0.0, 6.125388], [3.088792, 2.808, 6.125388], [0.0, 0.0, 0.0], [2.808, 2.808, 0.0], [0.0, 0.0, 4.083592], [2.808, 2.808, 4.083592], [2.808, 0.0, 2.041796], [0.0, 2.808, 2.041796], [2.808, 0.0, 6.125388], [0.0, 2.808, 6.125388]]}, "structure_after_relaxing_A": {"symbols": ["O", "O", "O", "O", "O", "O", "O", "O", "O", "O", "O", "O", "Sc", "Sc", "Sc", "Sc", "La", "Bi", "La", "Bi"], "cell": [[5.616, 0.0, 0.0], [0.0, 5.616, 0.0], [0.0, 0.0, 8.222635]], "positions": [[1.109136, 1.701887, 7.712772], [3.875897, 1.080405, 0.342214], [1.740103, 4.535595, 7.880421], [4.506864, 3.914113, 0.509863], [0.511656, 0.177796, 2.055659], [2.199459, 2.926986, 2.055659], [1.109136, 1.701887, 4.62118], [3.875897, 1.080405, 3.769103], [1.740103, 4.535595, 4.453532], [4.506864, 3.914113, 3.601455], [5.104344, -0.177796, 6.166976], [3.416541, 2.689014, 6.166976], [0.0, -0.0, -0.0], [2.808, 2.808, -0.0], [0.0, -0.0, 4.111318], [2.808, 2.808, 4.111318], [2.855545, -0.216393, 2.055659], [-0.058075, 2.623461, 2.055659], [2.760455, 0.216393, 6.166976], [0.058075, 2.992539, 6.166976]]}}, {"material": "SrHfO₃", "is_an_ordered_model_of_an_alloy": false, "strains_along_the_cell_vectors_in_the_plane_percent": [-2.84, -2.84], "principal_strains_in_the_plane_percent": [-2.84, -2.84], "strain_along_the_growth_percent": 2.69, "mean_bonds_A": {"Hf–O": 2.063}, "mean_B_O_B_angles_degrees": {"in the plane": 152.1, "across the plane": 180.0}, "electronic_permittivity_r2scan": 4.11, "share_of_exact_exchange": 0.243, "orbitals_of_the_edges_r2scan": {"valence": {"O 2p": 0.98, "Hf 5p": 0.008, "Hf 4f": 0.01}, "conduction": {"O 2p": 0.036, "Hf 5d": 0.963}}, "gap_eV": {"r²SCAN": 4.669, "HSE06": 5.752, "dielectric-dependent hybrid": 6.434, "that hybrid with spin–orbit coupling": 6.29}, "structure_before_relaxing_A": {"symbols": ["O", "O", "O", "O", "O", "O", "O", "O", "O", "O", "O", "O", "Hf", "Hf", "Hf", "Hf", "Sr", "Sr", "Sr", "Sr"], "cell": [[5.616, 0.0, 0.0], [0.0, 5.616, 0.0], [0.0, 0.0, 8.316394]], "positions": [[1.2636, 1.5444, -0.207914], [4.0716, 1.2636, 0.207914], [1.5444, 4.3524, -0.207914], [4.3524, 4.0716, 0.207914], [0.280795, 0.0, 2.079099], [2.527205, 2.808, 2.079099], [1.5444, 1.2636, 4.366111], [4.3524, 1.5444, 3.950283], [1.2636, 4.0716, 4.366111], [4.0716, 4.3524, 3.950283], [-0.280795, 0.0, 6.237296], [3.088795, 2.808, 6.237296], [0.0, 0.0, 0.0], [2.808, 2.808, 0.0], [0.0, 0.0, 4.158197], [2.808, 2.808, 4.158197], [2.808, 0.0, 2.079099], [0.0, 2.808, 2.079099], [2.808, 0.0, 6.237296], [0.0, 2.808, 6.237296]]}, "structure_after_relaxing_A": {"symbols": ["O", "O", "O", "O", "O", "O", "O", "O", "O", "O", "O", "O", "Hf", "Hf", "Hf", "Hf", "Sr", "Sr", "Sr", "Sr"], "cell": [[5.616, 0.0, 0.0], [0.0, 5.616, 0.0], [0.0, 0.000449, 8.393702]], "positions": [[1.055809, 1.752636, 8.394102], [3.863809, 1.055814, -0.0004], [1.752191, 4.560636, 8.394102], [4.560191, 3.863814, -0.0004], [-0.000749, 0.000112, 2.098426], [2.808749, 2.808112, 2.098426], [1.752191, 1.056038, 4.196452], [4.560191, 1.752411, 4.197251], [1.055809, 3.864038, 4.196452], [3.863809, 4.560411, 4.197251], [5.616749, 0.000337, 6.295277], [2.807251, 2.808337, 6.295277], [-0.0, 0.0, -0.0], [2.808, 2.808, -0.0], [0.0, 0.000225, 4.196851], [2.808, 2.808225, 4.196851], [2.808191, 0.000112, 2.098426], [-0.000191, 2.808112, 2.098426], [2.807809, 0.000337, 6.295277], [0.000191, 2.808337, 6.295277]]}}], "superlattice": {"thicknesses_A": {"La₀.₅Bi₀.₅ScO₃": 22.6, "SrHfO₃": 27.3}, "atoms_held": [1, 3, 6, 8, 11, 14, 17, 20, 23, 26, 29, 31, 34, 36, 39, 42, 45, 48, 51, 53, 56, 59, 63, 66, 70, 73, 76, 79, 82, 85, 89, 92, 95, 98, 102, 105, 108, 111, 115, 118], "structure_before_relaxing_A": {"symbols": ["O", "O", "O", "O", "O", "O", "O", "O", "O", "O", "O", "O", "O", "O", "O", "O", "O", "O", "O", "O", "O", "O", "O", "O", "O", "O", "O", "O", "O", "O", "O", "O", "O", "Sc", "Sc", "Sc", "Sc", "Sc", "Sc", "Sc", "Sc", "Sc", "Sc", "Sc", "La", "La", "La", "Bi", "Bi", "Bi", "La", "La", "Bi", "Bi", "Bi", "O", "O", "O", "O", "O", "O", "O", "O", "O", "O", "O", "O", "O", "O", "O", "O", "O", "O", "O", "O", "O", "O", "O", "O", "O", "O", "O", "O", "O", "O", "O", "O", "O", "O", "O", "O", "O", "O", "O", "Hf", "Hf", "Hf", "Hf", "Hf", "Hf", "Hf", "Hf", "Hf", "Hf", "Hf", "Hf", "Hf", "Sr", "Sr", "Sr", "Sr", "Sr", "Sr", "Sr", "Sr", "Sr", "Sr", "Sr", "Sr", "Sr"], "cell": [[5.616, 0.0, 0.0], [0.0, 5.616, 0.0], [0.0, 0.001459, 49.891778]], "positions": [[1.109136, 1.703346, 49.381915], [1.109136, 1.701887, 7.712772], [1.109136, 1.701887, 15.935407], [3.875897, 1.080405, 8.564849], [3.875897, 1.080405, 16.787484], [1.740103, 4.537054, 49.549564], [1.740103, 4.535595, 7.880421], [1.740103, 4.535595, 16.103056], [4.506864, 3.914113, 8.732498], [4.506864, 3.914113, 16.955133], [0.511656, 0.177796, 2.055659], [0.511656, 0.177796, 10.278294], [0.511656, 0.177796, 18.500929], [2.199459, 2.926986, 2.055659], [2.199459, 2.926986, 10.278294], [2.199459, 2.926986, 18.500929], [1.109136, 1.701887, 4.62118], [1.109136, 1.701887, 12.843815], [1.109136, 1.701887, 21.06645], [3.875897, 1.080405, 3.769103], [3.875897, 1.080405, 11.991738], [3.875897, 1.080405, 20.214373], [1.740103, 4.535595, 4.453532], [1.740103, 4.535595, 12.676167], [1.740103, 4.535595, 20.898802], [4.506864, 3.914113, 3.601455], [4.506864, 3.914113, 11.82409], [4.506864, 3.914113, 20.046725], [5.104344, 5.438204, 6.166976], [5.104344, 5.438204, 14.389611], [3.416541, 2.689014, 6.166976], [3.416541, 2.689014, 14.389611], [3.416541, 2.689014, 22.612246], [-0.0, -0.0, -0.0], [-0.0, 5.616, 8.222635], [-0.0, 5.616, 16.44527], [2.808, 2.808, 8.222635], [2.808, 2.808, 16.44527], [-0.0, 5.616, 4.111318], [-0.0, 5.616, 12.333953], [-0.0, 5.616, 20.556588], [2.808, 2.808, 4.111318], [2.808, 2.808, 12.333953], [2.808, 2.808, 20.556588], [2.855545, 5.399607, 2.055659], [2.855545, 5.399607, 10.278294], [2.855545, 5.399607, 18.500929], [5.557925, 2.623461, 2.055659], [5.557925, 2.623461, 10.278294], [5.557925, 2.623461, 18.500929], [2.760455, 0.216393, 6.166976], [2.760455, 0.216393, 14.389611], [0.058075, 2.992539, 6.166976], [0.058075, 2.992539, 14.389611], [0.058075, 2.992539, 22.612246], [1.055809, 1.752299, 24.711071], [1.055809, 1.752748, 33.104773], [1.055809, 1.753197, 41.498475], [3.863809, 1.055926, 24.710271], [3.863809, 1.056375, 33.103973], [3.863809, 1.056824, 41.497675], [3.863809, 1.057273, 49.891377], [1.752191, 4.560299, 24.711071], [1.752191, 4.560748, 33.104773], [1.752191, 4.561197, 41.498475], [4.560191, 3.863926, 24.710271], [4.560191, 3.864375, 33.103973], [4.560191, 3.864824, 41.497675], [4.560191, 3.865273, 49.891377], [5.615251, 5.616224, 26.809097], [5.615251, 5.616673, 35.202799], [5.615251, 5.617122, 43.596501], [2.808749, 2.808224, 26.809097], [2.808749, 2.808673, 35.202799], [2.808749, 2.809122, 43.596501], [1.752191, 1.05615, 28.907123], [1.752191, 1.056599, 37.300825], [1.752191, 1.057048, 45.694527], [4.560191, 1.752523, 28.907922], [4.560191, 1.752972, 37.301624], [4.560191, 1.753421, 45.695326], [1.055809, 3.86415, 28.907123], [1.055809, 3.864599, 37.300825], [1.055809, 3.865048, 45.694527], [3.863809, 4.560523, 28.907922], [3.863809, 4.560972, 37.301624], [3.863809, 4.561421, 45.695326], [0.000749, 5.616, 22.612246], [0.000749, 5.616449, 31.005948], [0.000749, 5.616898, 39.39965], [0.000749, 5.617347, 47.793352], [2.807251, 2.808449, 31.005948], [2.807251, 2.808898, 39.39965], [2.807251, 2.809347, 47.793352], [-0.0, 5.616112, 24.710671], [-0.0, 5.616561, 33.104373], [-0.0, 5.61701, 41.498075], [2.808, 2.808112, 24.710671], [2.808, 2.808561, 33.104373], [2.808, 2.80901, 41.498075], [2.808, 2.808, -0.0], [-0.0, 5.616337, 28.907522], [-0.0, 5.616786, 37.301224], [-0.0, 5.617235, 45.694926], [2.808, 2.808337, 28.907522], [2.808, 2.808786, 37.301224], [2.808, 2.809235, 45.694926], [2.808191, 5.616224, 26.809097], [2.808191, 5.616673, 35.202799], [2.808191, 5.617122, 43.596501], [5.615809, 2.808224, 26.809097], [5.615809, 2.808673, 35.202799], [5.615809, 2.809122, 43.596501], [2.807809, 5.616, 22.612246], [2.807809, 5.616449, 31.005948], [2.807809, 5.616898, 39.39965], [2.807809, 5.617347, 47.793352], [0.000191, 2.808449, 31.005948], [0.000191, 2.808898, 39.39965], [0.000191, 2.809347, 47.793352]]}, "structure_after_relaxing_A": {"symbols": ["O", "O", "O", "O", "O", "O", "O", "O", "O", "O", "O", "O", "O", "O", "O", "O", "O", "O", "O", "O", "O", "O", "O", "O", "O", "O", "O", "O", "O", "O", "O", "O", "O", "Sc", "Sc", "Sc", "Sc", "Sc", "Sc", "Sc", "Sc", "Sc", "Sc", "Sc", "La", "La", "La", "Bi", "Bi", "Bi", "La", "La", "Bi", "Bi", "Bi", "O", "O", "O", "O", "O", "O", "O", "O", "O", "O", "O", "O", "O", "O", "O", "O", "O", "O", "O", "O", "O", "O", "O", "O", "O", "O", "O", "O", "O", "O", "O", "O", "O", "O", "O", "O", "O", "O", "O", "Hf", "Hf", "Hf", "Hf", "Hf", "Hf", "Hf", "Hf", "Hf", "Hf", "Hf", "Hf", "Hf", "Sr", "Sr", "Sr", "Sr", "Sr", "Sr", "Sr", "Sr", "Sr", "Sr", "Sr", "Sr", "Sr"], "cell": [[5.616, 0.0, 0.0], [0.0, 5.616, 0.0], [0.0, 0.001459, 49.891778]], "positions": [[1.002204, 1.803424, 49.708542], [1.109136, 1.701887, 7.712772], [1.099023, 1.710824, 15.942686], [3.875897, 1.080405, 8.564849], [3.86256, 1.080354, 16.777535], [1.781645, 4.58029, 49.717007], [1.740103, 4.535595, 7.880421], [1.729308, 4.541297, 16.108986], [4.506864, 3.914113, 8.732498], [4.482209, 3.938578, 17.005674], [0.467447, 0.229053, 2.069744], [0.511656, 0.177796, 10.278294], [0.482331, 0.231646, 18.490874], [2.263634, 2.887216, 2.051123], [2.199459, 2.926986, 10.278294], [2.222912, 2.911256, 18.496901], [1.113847, 1.702544, 4.611739], [1.109136, 1.701887, 12.843815], [1.042347, 1.766453, 20.950961], [3.871897, 1.078959, 3.784511], [3.875897, 1.080405, 11.991738], [3.883593, 1.09279, 20.204201], [1.740039, 4.537727, 4.42634], [1.740103, 4.535595, 12.676167], [1.741126, 4.557086, 20.776477], [4.475486, 3.944369, 3.591839], [4.506864, 3.914113, 11.82409], [4.593099, 3.84394, 20.298934], [5.104957, 5.448072, 6.174554], [5.104344, 5.438204, 14.389611], [3.419312, 2.687612, 6.171347], [3.416541, 2.689014, 14.389611], [3.289521, 2.788165, 22.63574], [0.03758, -0.023402, -0.028062], [0.0, 5.616, 8.222635], [-0.01925, 5.613452, 16.433646], [2.808, 2.808, 8.222635], [2.818556, 2.817868, 16.447557], [-0.019065, 5.59498, 4.128856], [0.0, 5.616, 12.333953], [0.030576, 5.656954, 20.54574], [2.848099, 2.817847, 4.127255], [2.808, 2.808, 12.333953], [2.748159, 2.808039, 20.559687], [2.867528, 5.400977, 2.082075], [2.855545, 5.399607, 10.278294], [2.840076, 5.415351, 18.505862], [5.641242, 2.526273, 1.972412], [5.557925, 2.623461, 10.278294], [5.593955, 2.584209, 18.559694], [2.756311, 0.213395, 6.159984], [2.760455, 0.216393, 14.389611], [0.069878, 2.973792, 6.15537], [0.058075, 2.992539, 14.389611], [-0.122606, 3.117474, 22.432433], [1.124397, 1.729372, 24.393506], [1.055809, 1.752748, 33.104773], [1.049027, 1.760655, 41.473862], [3.905455, 1.119234, 24.909616], [3.863809, 1.056375, 33.103973], [3.865987, 1.064189, 41.514315], [3.882039, 1.105662, 50.168478], [1.740371, 4.566911, 24.585737], [1.752191, 4.560748, 33.104773], [1.75373, 4.565331, 41.481171], [4.535308, 3.929395, 24.965228], [4.560191, 3.864375, 33.103973], [4.550221, 3.87355, 41.521231], [4.481142, 3.912258, 50.272561], [5.823935, 5.707283, 26.808014], [5.615251, 5.616673, 35.202799], [5.690356, 5.614992, 43.595889], [2.606547, 2.78897, 26.805251], [2.808749, 2.808673, 35.202799], [2.729926, 2.781032, 43.594455], [1.769954, 1.043308, 29.009781], [1.752191, 1.056599, 37.300825], [1.728061, 1.086746, 45.789454], [4.542605, 1.729181, 28.852931], [4.560191, 1.752972, 37.301624], [4.56128, 1.765091, 45.614981], [1.053749, 3.857052, 28.967565], [1.055809, 3.864599, 37.300825], [1.077051, 3.888658, 45.757021], [3.900998, 4.525826, 28.805065], [3.863809, 4.560972, 37.301624], [3.854193, 4.565809, 45.595315], [-0.345198, 5.414896, 22.641528], [-0.055351, 5.620965, 31.004299], [0.000749, 5.616898, 39.39965], [-0.20759, 5.560696, 47.779283], [2.859217, 2.842756, 31.004423], [2.807251, 2.808898, 39.39965], [3.005479, 2.797331, 47.798614], [-0.013333, 5.657741, 24.711877], [0.0, 5.616561, 33.104373], [0.001982, 5.622638, 41.50239], [2.824618, 2.84994, 24.722044], [2.808, 2.808561, 33.104373], [2.801406, 2.812366, 41.491116], [2.762878, 2.793569, -0.041239], [0.021816, 5.615118, 28.900799], [0.0, 5.616786, 37.301224], [-0.015408, 5.626547, 45.713257], [2.796634, 2.798579, 28.904106], [2.808, 2.808786, 37.301224], [2.814631, 2.817656, 45.67387], [2.798069, 5.606588, 26.811482], [2.808191, 5.616673, 35.202799], [2.781355, 5.642289, 43.589113], [5.635303, 2.78934, 26.827771], [5.615809, 2.808673, 35.202799], [5.631536, 2.832024, 43.589067], [2.743247, 5.823944, 22.605136], [2.839935, 5.585472, 31.007535], [2.807809, 5.616898, 39.39965], [2.839573, 5.637465, 47.776326], [-0.015079, 2.790448, 31.004475], [0.000191, 2.808898, 39.39965], [-0.033962, 2.846755, 47.754821]]}}, "run_times": ["r²SCAN relaxation of a strained layer in the DFT code, 4 runs (20 atoms): 62 to 93 s each on 16 vCPUs (Intel Xeon).", "r²SCAN bands and permittivity of a strained layer in the DFT code, 2 runs (20 atoms): 128 to 287 s each on 16 vCPUs (Intel Xeon).", "r²SCAN, HSE06, dielectric-dependent hybrid and spin–orbit levels of a strained layer in the DFT code, 2 runs (20 atoms): 223 to 338 s each on 16 vCPUs (Intel Xeon).", "r²SCAN relaxation of the superlattice (120 atoms): 462 s on 16 vCPUs (Intel Xeon)."]}